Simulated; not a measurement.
{"formula": "Y2Rh2Zn", "space_group": "Immm", "property": "optical response and colour of a metal", "method": {"name": "r²SCAN", "program": "dft", "known_error": "In our tests on 21 metals, its reflectance near 633 nm missed the measured one by 4 percentage points in the median, but by 19 to 28 in copper, TiN and AuAl₂, and in an earlier test by 38 in VN."}, "notes": ["The spectrum is that of independent particles, without local fields or spin–orbit coupling. The free electrons' damping isn't calculated, but taken as 0.1 eV. The transitions between bands are smeared by 0.1 eV, and their lifetimes, which would smooth peaks and dips, are left out.", "A reflectance is a flat surface's at normal incidence, and the colour is that of its mirror reflection in daylight. They and ε are means over polarisations. The film is free-standing and has that mean ε, and the sunlight is AM1.5G. The sphere is far smaller than the wavelength, and a value for a range is a mean over photon energy. The dip is the lowest clear local minimum from 390 to 750 nm, and its place is only rough.", "The lowest plasmon is taken as the first energy at which ε₁ rises through zero with an ε₂ under 2, or under 5 if that zero is sharp. The strongest peak of energy loss can lie far higher. Over 8 eV ε₁ often grazes zero, so the plasmon can be many eV wide, and another zero could have counted. Its energy hasn't been tested against measurement."], "structure": {"cell": {"a": 4.106, "b": 5.864, "c": 8.218}, "sites": [["Y", "4i", 0, 0, 0.2978], ["Rh", "4g", 0, 0.2625, 0], ["Zn", "2b", 0, 0.5, 0.5]], "relaxed_in": "r²SCAN", "starting_structure": "a calculated one from the Open Quantum Materials Database"}, "values": {"unscreened_plasma_energy_of_free_electrons_eV": 4.22, "least_unscreened_plasma_energy_over_polarisations_eV": 3.6, "polarisation_of_plasmon_and_onset": "along a", "lowest_plasmon_eV": 12.22, "interband_onset_eV": null, "reflectance_percent": {"450 nm": 47, "550 nm": 45, "633 nm": 49, "650 nm": 50}, "permittivity_at_633_nm": {"ε1": 1.3, "ε2": 15}, "dip_in_reflectance": {"wavelength_nm": 480, "reflectance_percent": 44}, "interband_ε2": {"0.5 eV": 33, "0.75 eV": 39, "1 eV": 38, "1.25 eV": 19, "1.5 eV": 15, "2 eV": 14, "3 eV": 15, "5 eV": 6.4}, "colour_CIELAB": {"L*": 74, "a*": 3, "b*": 0, "C*": 3}, "sunlight_absorbed_by_an_opaque_piece_percent": 45, "daylight_through_a_10_nm_film_percent": 32, "width_of_hyperbolic_range_eV": 0.0, "absorption_of_a_small_sphere_in_water_um2_per_um3": {"400 to 700 nm": 15, "700 to 1350 nm": 6.4}, "mean_interband_ε2_from_800_to_2500_nm": 29}, "ground_state": {"method": "r²SCAN", "program": "dft", "energy_above_hull_meV_per_atom": 0, "magnetic_order": "none"}, "notes_on_the_results": {"notes": ["The free electrons' plasma energy is 4.22 eV (5.2 along a, 3.6 along b and 3.6 along c). The plasmon is given for light polarised along a, where the crystal conducts best. That polarisation's ε₁ first rises through zero at 2.43 eV, but with an ε₂ of 10 that is too damped to count as a plasmon. The lowest zero that is sharp, or has little loss, is the plasmon at 12.22 eV.", "Up to 8 eV, the mean ε₂ of the transitions between bands has local peaks of 44 at 0.8 eV and 18 at 3.3 eV. For light polarised along a, the ε₂ of the transitions between bands is already over 1 at 0.3 eV, the lowest energy that is looked at, so no onset is given. A clear window, in which it stays under 1 just above the plasmon, is looked for only where the plasmon lies under 5 eV.", "At 633 nm, by axis, ε is −5.3 + 13i along a, 4.4 + 20i along b and 4.7 + 12i along c. Depending on the polarisation, it reflects 57% along a, 50% along b and 40% along c, a contrast of 17 points.", "The absorption of a small sphere of it in water has no strong, clear peak between 0.5 and 5 eV, but rises to 77 μm² per μm³ by 5 eV. The sphere's plasmon needs ε₁ near −3.5 and a small ε₂.", "From 1.20 eV to 2.43 eV, ε₁ is negative for one polarisation and positive for another, and that is the widest of several such stretches. But to count as hyperbolic it has to be larger in size than ε₂ in both, and no such range is 0.05 eV wide. Within that stretch it comes nearest at 1.64 eV, where ε is −9.2 + 14i along a, 8.0 + 19i along b and 4.4 + 15i along c."]}, "run_times": {"this_property": ["r²SCAN single point with independent-particle optics (5 atoms, 576 k-points, 50 empty bands): 10 min on 4 vCPUs (AMD EPYC)."]}}